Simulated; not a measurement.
{"formula": "CeEu3O6", "space_group": "R-3", "property": "relaxed structure and formation energy", "method": {"name": "r²SCAN", "program": "dft", "known_error": "On oxides and halides in our tests, it missed measured formation enthalpies by 0.07 eV per atom and volumes by 1% on average. Its competing phases and elements may have used any of our builds. Put on one zero, their energies agreed within 0.13 meV per atom in nine of ten, but about one magnetic run in fifty ended in another state."}, "notes": ["A learned potential took the relaxation's first steps, and DFT finished it. No distortion of lower symmetry was looked for, except any that an order of spins or orbitals brings, so the crystal may be unstable against one.", "The hull is built from a list of measured and predicted phases of these elements, in the same method. Most of those were relaxed by a learned potential and then loosely by DFT, which in a few left the potential's cell as it was.", "A label such as Ce1 counts that element's sites, in the structure's order.", "Our list of phases has no other structure of this formula, so none was compared.", "r²SCAN leaves the 4f electron of trivalent Ce at the Fermi level, which can make an insulator a metal. A partly filled 4f shell has several states in r²SCAN, and a calculation can end in one that is up to 0.1 eV per atom above the lowest. r²SCAN can make the volume of a compound of divalent Eu 5% too small. It also binds trivalent Eu too weakly, by about 0.6 eV for each Eu atom beyond its usual error, in our test against measurement.", "r²SCAN can choose the wrong magnetic order in a metal."], "caution": "Some of these results are doubtful; see the notes after them.", "values": {"formation_energy_eV_per_atom": -3.36, "energy_above_hull_meV_per_atom": 2, "cohesive_energy_eV_per_atom": 6.12, "band_gap_eV": 0.0, "states_at_fermi_level_per_eV_per_atom": 1.13, "unenhanced_sommerfeld_coefficient_mJ_per_K2_per_mol_of_atoms": 2.66, "density_g_per_cm3": 6.94, "volume_Å3_per_atom": 16.56, "magnetic_order": "ferromagnetic", "kind_of_order_is_decided_in_this_method": true, "net_moment_μB_per_formula_unit": 19.0, "dimensions_of_bonding": 3, "is_polar": false, "nearest_neighbours_Å": {"Ce–O": 2.25, "Eu–O": 2.33}, "neighbours": {"Ce1": "6 O at 2.25 Å [CeO₆ octahedron, angles 83 to 97°]", "Ce2": "6 O at 2.27 Å [CeO₆ octahedron, angles 81 to 99°]", "Eu": "6 O at 2.33 to 2.47 Å", "O1": "1 Ce at 2.25 Å and 3 Eu (1 at 2.35 and 2 at 2.41 Å)", "O2": "1 Ce at 2.27 Å and 3 Eu (1 at 2.33, 1 at 2.42 and 1 at 2.47 Å)"}, "shortest_distances_of_other_pairs_Å": {"Ce–Eu": 3.49, "Eu–Eu": 3.62}, "lowest_mixture_of_other_formulas": [{"formula": "Ce3Eu5O12", "space_group": "I2_12_12_1", "share_of_atoms": 0.5, "formation_energy_eV_per_atom": -3.453, "structure_is_by_analogy": true}, {"formula": "CeEu7O12", "space_group": "I2_12_12_1", "share_of_atoms": 0.5, "formation_energy_eV_per_atom": -3.27, "structure_is_by_analogy": true}], "energy_above_that_mixture_meV_per_atom": 2}, "structure": {"cell": {"a": 9.924, "c": 11.652}, "sites": [["Ce", "3a", 0, 0, 0], ["Ce", "3b", 0, 0, 0.5], ["Eu", "18f", 0.0379, 0.2663, 0.2107], ["O", "18f", 0.0265, 0.1842, 0.875], ["O", "18f", 0.029, 0.213, 0.406]], "relaxed_in": "r²SCAN", "before_relaxation": {"source": "a guess, made by putting other elements into another crystal's structure, and relaxing or resizing it with learned potentials", "space_group": "R-3", "cell": {"a": 9.89, "c": 11.685}, "sites": [["Ce", "3a", 0, 0, 0], ["Ce", "3b", 0, 0, 0.5], ["Eu", "18f", 0.038, 0.2658, 0.2112], ["O", "18f", 0.0266, 0.1842, 0.8749], ["O", "18f", 0.0286, 0.2132, 0.4059]]}}, "notes_on_the_results": {"notes": ["The states at the Fermi level are averaged over about 0.1 eV. Its bands overlap so little that this average may be what gives it most of them, so they and the Sommerfeld coefficient are only rough.", "Through its 6 O, each Ce shares edges with 6 Eu, and corners with 6 Eu. Through its 6 O, Eu shares edges with 2 Ce and 4 Eu, and corners with 2 Ce and 4 Eu (Eu–O–Eu 122 to 125°).", "The formation energy is relative to fcc Ce, distorted bcc Eu (antiferromagnetic in r²SCAN) and O₂ molecules.", "The relaxed crystal is itself among the listed phases, one built by analogy with a form of Ca₃UO₆.", "Its Eu has a moment of about 6 μB, which marks it as trivalent, or nearly so. The real trivalent ion has no moment in its ground state, since its orbital moment, which is left out here, cancels its spin. r²SCAN also puts its one empty majority-spin 4f level at or just above the Fermi level, which closes any real gap or makes it far too narrow.", "It has no gap, as the valence and conduction bands overlap, by at least 0.04 eV. r²SCAN puts europium's filled 4f states too high, which often closes a gap, and then makes its magnetic order unreliable. In that functional the crystal's electrons nearly fill whole bands, so the real one may well be a semiconductor."]}, "run_times": {"relaxation_and_ground_state": ["The learned potential PET-OMat, first guess at the structure, which DFT may not use (20 atoms): 12 s on 4 vCPUs (AMD EPYC).", "r²SCAN single point, 3 runs (20 atoms, spin-polarised): from 18 s (32 k-points) to 28 s (54 k-points, light settings) on 4 vCPUs (AMD EPYC), summing to 64 s.", "r²SCAN single point, 10 runs (spin-polarised): from 11 s (20 atoms, 128 k-points, light settings) to 65 s (40 atoms, 3×3×3 k-mesh, light settings) on 16 vCPUs, summing to 5.2 min.", "r²SCAN relaxation (20 atoms, 128 k-points, spin-polarised, 5 steps): 27 s on 16 vCPUs (AMD EPYC).", "r²SCAN single point with band energies, 2 runs (20 atoms, 250 k-points, spin-polarised): 22 s (bands at 19 k-points) and 49 s (bands at 136 k-points) on 16 vCPUs (AMD EPYC).", "Together these used 1.9 vCPU-hours."]}}